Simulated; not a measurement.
{"formula": "MgCoGaO4", "space_group": "P4_122", "property": "relaxed structure and formation energy", "method": {"name": "r²SCAN+U (U = 2.3 eV on Co)", "program": "dft", "known_error": "On oxides and halides with a U in our tests, it missed measured formation enthalpies by 0.03 eV per atom and volumes by 1% on average. Its competing phases and elements may have used any of our builds. Put on one zero, their energies agreed within 0.13 meV per atom in nine of ten, but about one magnetic run in fifty ended in another state."}, "notes": ["A learned potential took the relaxation's first steps, and DFT finished it. No distortion of lower symmetry was looked for, except any that an order of spins or orbitals brings, so the crystal may be unstable against one.", "The hull is built from a list of measured and predicted phases of these elements, in the same method. Most of those were relaxed by a learned potential and then loosely by DFT, which in a few left the potential's cell as it was.", "The energies of the metals with a U, and of O₂, F₂ and Cl₂, each have a shift that is fitted to measured formation enthalpies.", "A label such as O1 counts that element's sites, in the structure's order.", "The formation energy is relative to hcp Mg, Co's fitted energy, α-Ga and O₂'s fitted energy.", "Our list of phases has no other structure of this formula, so none was compared.", "In a compound of low-spin Fe, Co or Ni without moments, the gap in r²SCAN+U can be too wide as well as too narrow."], "structure": {"cell": {"a": 5.767, "c": 8.107}, "sites": [["Mg", "4a", 0, 0.2508, 0], ["Co", "4b", 0.5, 0.252, 0], ["Ga", "4c", 0.2534, 0.2534, 0.375], ["O", "8d", 0.017, 0.2628, 0.7485], ["O", "8d", 0.2628, 0.4863, 0.9863]], "relaxed_in": "r²SCAN+U (U = 2.3 eV on Co)", "before_relaxation": {"source": "a calculated one from the Open Quantum Materials Database", "space_group": "P4_122", "cell": {"a": 5.783, "c": 8.12}, "sites": [["Mg", "4a", 0, 0.2505, 0], ["Co", "4b", 0.5, 0.2516, 0], ["Ga", "4c", 0.2537, 0.2537, 0.375], ["O", "8d", 0.0171, 0.2617, 0.7489], ["O", "8d", 0.2616, 0.4848, 0.9867]]}}, "values": {"formation_energy_eV_per_atom": -2.129, "energy_above_hull_meV_per_atom": 0, "band_gap_eV": 2.75, "gap_is_direct": false, "least_direct_gap_eV": 2.79, "density_g_per_cm3": 5.34, "volume_Å3_per_atom": 9.63, "magnetic_order": "none", "dimensions_of_bonding": 3, "is_polar": false, "nearest_neighbours_Å": {"Ga–O": 1.85, "Co–O": 1.92, "Mg–O": 2.03}, "neighbours": {"Mg": "6 O (2 at 2.03 and 4 at 2.04 Å) [MgO₆ octahedron, angles 84 to 97°]", "Co": "6 O (2 at 1.92 and 4 at 1.93 Å) [CoO₆ octahedron, angles 84 to 94°]", "Ga": "4 O (2 at 1.85 and 2 at 1.88 Å) [GaO₄ tetrahedron]", "O1": "1 Ga at 1.85 Å, 1 Co at 1.93 Å and 2 Mg at 2.03 and 2.04 Å", "O2": "1 Ga at 1.88 Å, 2 Co at 1.92 and 1.93 Å and 1 Mg at 2.04 Å"}, "shortest_distances_of_other_pairs_Å": {"Co–Co": 2.86, "Mg–Co": 2.88, "Mg–Mg": 2.88, "Co–Ga": 3.34, "Mg–Ga": 3.37, "Ga–Ga": 3.49}, "lowest_mixture_of_other_formulas": [{"formula": "MgCo2O4", "space_group": "Fd-3m", "share_of_atoms": 0.5, "formation_energy_eV_per_atom": -1.78, "structure_is_from": "the Materials Project"}, {"formula": "MgGa2O4", "space_group": "P4_122", "share_of_atoms": 0.5, "formation_energy_eV_per_atom": -2.477, "structure_is_from": "OQMD"}], "energy_above_that_mixture_meV_per_atom": -1}, "notes_on_the_results": {"notes": ["Through its 6 O, Mg shares edges with 2 Mg and 4 Co, and corners with 6 Ga. Through its 6 O, Co shares edges with 4 Mg and 2 Co, and corners with 6 Ga. Through its 4 O, Ga shares corners with 6 Mg and 6 Co.", "The relaxed crystal is itself among the listed phases, one from OQMD.", "This is the lowest state found from six collinear starts. With the two compared states relaxed and with the full k-points, this state lies 407 meV per Co below parallel spins. Of the final runs with clear moments, the lowest is antiferromagnetic, with moments of up to 3.0 μB, and lies 398 meV per Co above the ground state.", "Occupations of the d shells' natural orbitals, out of 1 for each spin, with U = 2.3 eV on Co: Co, 1.00 × 2, 0.99, 0.33, 0.32 in both spins.", "A run that starts from free atoms' orbitals, with high parallel spins, ends instead in another insulating state with moments of 3.0 μB. That lies 111 meV per atom above the lowest state that a search of the orbitals finds, with both on a starting guess that a learned potential had relaxed and DFT hadn't.", "The band gap is indirect, from A to M. The least direct gap lies at a point near k = (0.5, 0.5, 0.37). Here k is in the reciprocal axes of the conventional cell."]}, "run_times": {"relaxation_and_ground_state": ["The learned potential PET-OMat, first guess at the structure, which DFT may not use (28 atoms): 15 s on 4 vCPUs (AMD EPYC).", "r²SCAN+U single point, 6 runs (28 atoms): from 19 s (36 k-points, light settings) to 80 s (36 k-points, spin-polarised) on 4 vCPUs (Intel Xeon), summing to 5.2 min.", "r²SCAN+U single point, 6 runs (spin-polarised): from 17 s (56 atoms, 32 k-points, light settings) to 68 s (56 atoms, 5×5×5 k-mesh) on 16 vCPUs (Intel Xeon), summing to 3.4 min.", "r²SCAN+U search for the lowest filling of the orbitals, 2 runs (28 atoms, 8 k-points, spin-polarised, light settings): 6.5 to 9.2 min each on 4 vCPUs.", "r²SCAN+U relaxation (28 atoms, 36 k-points, 5 steps): 15 s on 4 vCPUs (AMD EPYC).", "r²SCAN+U relaxation, 2 runs (spin-polarised, 7 steps): 30 s (28 atoms, 36 k-points) and 69 s (56 atoms, 3×3×3 k-mesh) on 16 vCPUs (Intel Xeon).", "r²SCAN+U single point with band energies, 3 runs (28 atoms, 150 k-points): from 23 s (bands at 57 k-points) to 43 s (bands at 69 k-points) on 16 vCPUs (Intel Xeon), summing to 98 s.", "Together these used 3.2 vCPU-hours."]}}